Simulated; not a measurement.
{"series": "C at the asymmetric 52.2° boundary (3 -4 0)/(2 -11 10) (Σ75) of Rh (fcc)", "what_changes": "the coverage", "about": "These values are gathered from the members' own records, and the series may have further members that aren't given here. A pair of members is compared in the methods that have both. The methods disagree on it if two put it in opposite orders, each by more than any stated margin, and it's otherwise too close to tell if one is within that margin. Signs are counted likewise. A percentage is null where the mean size is within the margin. Agreement between methods doesn't show that they're right.", "quantities": [{"quantity": "the added specific resistance at 300 K, in fΩ m²", "methods_and_checks": ["Plane-wave DFT, of one flat boundary in a small repeat, which r²SCAN relaxed from learned potentials' proposals. Clean, it has about 0.41 fΩ m² in r²SCAN. A resistance is from the Landauer transmission, and leaves out the perfect crystals' ballistic one. We found no usable measurement of what a known amount of an impurity adds to a boundary's resistance. On elemental metals' clean boundaries this method missed its lab check, as in earlier studies, since real polycrystals resisted up to several times as much. These energies haven't been compared with measurements."], "members": [{"member": "1.85 per nm²", "r²SCAN": 0.031, "PBEsol": 0.031, "LAK": 0.032}, {"member": "3.69 per nm²", "r²SCAN": 0.062, "PBEsol": 0.059, "LAK": 0.066}, {"member": "5.54 per nm²", "note": "The host has changed its form, which the added resistance includes. With the guests taken out again, r²SCAN relaxes it to 0.35 eV a repeat above the clean form, where it has 0.426 fΩ m² against the clean form's 0.414. Fewer than two of the independent searches ended on a form that r²SCAN puts within 0.03 J/m² of this one, so a lower one may well exist.", "r²SCAN": 0.099, "PBEsol": 0.096, "LAK": 0.103}], "agreement": {"margin": 0.006, "all methods": {"on_each_member's_sign": {"agree": 3, "disagree": 0}, "on_each_pair's_order": {"agree": 3, "disagree": 0}}, "PBEsol against r²SCAN": {"on_each_member's_sign": {"agree": 3, "disagree": 0}, "on_each_pair's_order": {"agree": 3, "disagree": 0}, "mean_difference": -0.002, "mean_absolute_difference_as_percent_of_the_mean_size": 3.1, "mean_absolute_difference_in_changes_between_members_as_percent_of_their_mean_size": 4.4}, "LAK against r²SCAN": {"on_each_member's_sign": {"agree": 3, "disagree": 0}, "on_each_pair's_order": {"agree": 3, "disagree": 0}, "mean_difference": 0.003, "mean_absolute_difference_as_percent_of_the_mean_size": 4.7, "mean_absolute_difference_in_changes_between_members_as_percent_of_their_mean_size": 4.4}}}, {"quantity": "the segregation energy from the bulk, in eV for each guest, which favours the boundary if negative", "methods_and_checks": ["Plane-wave DFT, of one flat boundary in a small repeat, which r²SCAN relaxed from learned potentials' proposals. Clean, it has about 0.41 fΩ m² in r²SCAN. A resistance is from the Landauer transmission, and leaves out the perfect crystals' ballistic one. We found no usable measurement of what a known amount of an impurity adds to a boundary's resistance. On elemental metals' clean boundaries this method missed its lab check, as in earlier studies, since real polycrystals resisted up to several times as much. These energies haven't been compared with measurements."], "members": [{"member": "1.85 per nm²", "r²SCAN": -0.78, "PBEsol": -0.76, "RPBE": -0.62}, {"member": "3.69 per nm²", "r²SCAN": -0.74, "PBEsol": -0.71, "RPBE": -0.58}, {"member": "5.54 per nm²", "note": "The host has changed its form, which the added resistance includes. With the guests taken out again, r²SCAN relaxes it to 0.35 eV a repeat above the clean form, where it has 0.426 fΩ m² against the clean form's 0.414. Fewer than two of the independent searches ended on a form that r²SCAN puts within 0.03 J/m² of this one, so a lower one may well exist.", "r²SCAN": -0.7, "PBEsol": -0.68, "RPBE": -0.56}], "agreement": {"margin": 0.1, "all methods": {"on_each_member's_sign": {"agree": 3, "disagree": 0}, "on_each_pair's_order": {"agree": 0, "disagree": 0, "too_close_to_tell": 3}}, "PBEsol against r²SCAN": {"on_each_member's_sign": {"agree": 3, "disagree": 0}, "on_each_pair's_order": {"agree": 0, "disagree": 0, "too_close_to_tell": 3}, "mean_difference": 0.0233, "mean_absolute_difference_as_percent_of_the_mean_size": 3.2, "mean_absolute_difference_in_changes_between_members_as_percent_of_their_mean_size": null}, "RPBE against r²SCAN": {"on_each_member's_sign": {"agree": 3, "disagree": 0}, "on_each_pair's_order": {"agree": 0, "disagree": 0, "too_close_to_tell": 3}, "mean_difference": 0.153, "mean_absolute_difference_as_percent_of_the_mean_size": 20.7, "mean_absolute_difference_in_changes_between_members_as_percent_of_their_mean_size": null}}}]}